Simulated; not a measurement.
{"formula": "NdCuS2", "space_group": "P2_1/c", "property": "point defect", "of": {"defect": "Mn on Cu's site"}, "method": {"name": "HSE06 supercell at one k-point, with the atoms held where r²SCAN left them after a search in PBEsol, and corrected for its size", "program": "VASP 6.6.1, with our DFT code for the band gap and the permittivities, and pydefect 0.10.1 for the correction", "known_error": "Twelve levels of V to Ni in five semiconductors, none an oxide or halide, lay 0.2 eV too near the valence band on average and up to 0.75."}, "notes": ["Charges from +4 to −2 were calculated, in a supercell of 48 atoms whose images lie 9.7 Å apart. There, at one mean-value k-point, away from Γ, VASP relaxed 46 defect structures with PBEsol, and then, with r²SCAN, the best at each charge that the defect held. A relaxation stops, often at its first step in the second functional, once it is predicted to gain under 4 meV more in the first or 8 meV in the second, and that gain is counted. One that runs out of steps may have up to 50 meV left. The size correction (after Kumagai and Oba) uses a static permittivity of 16.0 to 19.3 by axis.", "Where Mn has a partly filled d or f shell, its levels are less sure, since its structures and spins come from semilocal functionals, and a hybrid too can misplace such a shell.", "Only the nearest neighbours are listed, so longer bonds may be left out.", "The remaining notes are on the crystal's structure and ground state.", "Nd is calculated as trivalent, with its 4f electrons held in the core, so their moment and levels are left out. Its PAW file is pslibrary's, regenerated with an added f projector that was set by agreement with VASP.", "r²SCAN puts Cu's and Ag's filled d levels too high, so such a compound's gap is typically 0.6 to 1.1 eV too narrow, and can close."], "caution": "The crystal's structure or ground state is in some doubt; see the notes after the results.", "structure": {"cell": {"a": 6.522, "b": 7.19, "c": 6.863, "beta": 97.74}, "sites": [["Nd", "4e", 0.191, 0.0514, 0.3013], ["Cu", "4e", 0.4232, 0.6594, 0.4465], ["S", "4e", 0.0861, 0.7256, 0.4983], ["S", "4e", 0.4128, 0.1154, 0.7239]], "relaxed_in": "r²SCAN", "starting_structure": "a measured one from the Crystallography Open Database"}, "values": {"host_band_gap_eV": 2.07, "stable_charges": [1, 0], "transition_levels": [{"charges": "+1/0", "above_valence_band_eV": 1.89, "below_conduction_band_eV": 0.17}]}, "ground_state": {"method": "r²SCAN", "program": "our DFT code", "energy_above_hull_meV_per_atom": 0, "magnetic_order_without_4f_moments": "none"}, "notes_on_the_results": {"notes": ["VASP then ran HSE06 on five of the defect's structures and on the perfect cell, with the atoms held. Those are the states that were stable in r²SCAN or might become so, with any other spin that lay lowest in PBEsol but that neither of the two could hold, and the hybrid hasn't tested any other charge. The valence-band top is the perfect cell's highest level, moved by r²SCAN's step from its k-point to the true top, and the gap of 2.1 eV is HSE06's by our DFT code. The 4f electrons of Nd are held in the core, so any band edge, level or trapping that they would bring is left out.", "As the Fermi level rises through the gap, the defect's charge goes from +1 to 0. (+1/0) lies 1.89 eV above the valence-band top and 0.17 eV below the conduction-band bottom. No negative state was found to be stable in the gap (though the crossing (0/−1) lies only 0.20 eV inside the conduction band).", "Counting from the valence-band top, the study from r²SCAN's energies, in the same gap, has (+1/0) at 1.78 eV.", "At a charge of +1, with five unpaired electrons and 95% of the atoms' spin on one Mn, it has 4 S at 2.36 to 2.48 Å and 1 Cu at 2.69 Å, where Cu had 4 S at 2.32 to 2.49 Å and 1 Cu at 2.57 Å. At a charge of 0, with four unpaired electrons and 91% of the atoms' spin on one Mn, it has 4 S at 2.30 to 2.51 Å, where Cu had 4 S at 2.32 to 2.49 Å and 1 Cu at 2.57 Å (of which 1 Cu is now 3.14 Å away and 1 S is now 3.49 Å away), and lies 1.1 Å off the site.", "In HSE06 some of the charge is in a band at a charge of +4 and +2, so those are left out.", "The remaining notes are on the crystal's structure and ground state.", "Learned potentials relaxed some other structures of this formula and put them higher, and DFT didn't calculate them, so one may still be lower."]}, "run_times": {"this_property": ["Our DFT code, r²SCAN single point (16 atoms, 36 k-points): 8 s on 4 vCPUs (AMD EPYC 9R45).", "Our DFT code, HSE06 single point with band energies (16 atoms, 54 k-points, bands at 1 k-point): 3.1 min on 16 vCPUs (AMD EPYC).", "Our DFT code, r²SCAN single point with band energies (16 atoms, 60 k-points, bands at 4 k-points): 22 s on 4 vCPUs (AMD EPYC).", "Our DFT code, r²SCAN DFPT Γ-point phonons, permittivity and Born charges with their ground state (16 atoms, 90 k-points, 384-point k-mesh for the field's response in a reduced basis): 13 min on 16 vCPUs (AMD EPYC).", "pydefect, finite-size charge corrections, 51 runs: 2 to 4 s each on 4 vCPUs, summing to 2.4 min.", "Its runs, timed or not, include those on the perfect crystal, and the semilocal search for the defect's structures."]}}